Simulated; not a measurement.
{"formula": "LaYCr2O8", "space_group": "I-4m2", "property": "band gap and magnetic moments under pressure", "method": {"name": "r²SCAN+U (U = 1 eV on Cr), from cells of slightly less and more volume with the shape and atoms relaxed, at 0 K", "program": "dft", "known_error": "In our tests of r²SCAN on nine mostly stiff crystals without moments, the gap's dE/d ln V was on average 1.0 eV from the measured one and its dE/dP 7 meV per GPa, though a soft crystal's error per GPa can be many times that, and those tests say nothing of a magnet's slopes."}, "notes": ["The remaining notes are on the crystal's structure and ground state.", "r²SCAN+U can choose the wrong magnetic order, or give one to a crystal that really has none."], "caution": "Some of these results are doubtful; see the notes after them.", "structure": {"cell": {"a": 7.286, "c": 6.361}, "sites": [["La", "2a", 0, 0, 0], ["Y", "2c", 0, 0.5, 0.25], ["Cr", "2b", 0, 0, 0.5], ["Cr", "2d", 0, 0.5, 0.75], ["O", "8i", 0.1857, 0, 0.6629], ["O", "8i", 0.3257, 0, 0.0745]], "relaxed_in": "r²SCAN+U (U = 1 eV on Cr)", "starting_structure": "a calculated one from the Alexandria database"}, "values": {"gap_slope_with_pressure_meV_per_GPa": 3.0, "gap_slope_with_log_volume_eV": -0.36, "least_direct_gap_slope_with_log_volume_eV": -0.15, "log_moment_slope_with_log_volume": 0.27, "hydrostatic_bulk_modulus_GPa": 121}, "ground_state": {"method": "r²SCAN+U", "program": "dft", "energy_above_hull_meV_per_atom": 24, "band_gap_eV": 0.39, "magnetic_order": "ferromagnetic"}, "notes_on_the_results": {"notes": ["With 1% less and more volume (steps of 0.01 in ln V), and the shape and atoms relaxed, in the same magnetic order, the pressure changes by +1.25 and −1.18 GPa, which is a bulk modulus of 121 GPa. Each 1% of volume changes a by 0.41% and c by 0.18%.", "The r²SCAN+U gap changes by +4 meV when squeezed and by −4 meV when stretched, so dE/d ln V is −0.36 eV and dE/dP is 3.0 meV per GPa.", "The least direct gap changes by +2 meV when squeezed and by −1 meV when stretched, so its dE/d ln V is −0.15 eV and its dE/dP is 1.2 meV per GPa.", "The integral of the spin density's size, which is 0.21 μB per atom, changes by −0.27% when squeezed and by +0.27% when stretched, so d ln m/d ln V is 0.27. The net moment doesn't change.", "Its elastic constants didn't settle whether the structure is mechanically stable, and these results are for it with its symmetry kept.", "A slope of under 1 eV in the volume is within the method's error, so even its sign is unsure.", "The remaining notes are on the crystal's structure and ground state.", "In our tests on oxides of tetravalent or pentavalent Cr, so narrow a gap in r²SCAN with a U was typically a quarter of HSE06's. So it may be several times too narrow, though the only one that we could set against measurement was too wide."]}, "run_times": {"this_property": ["r²SCAN+U relaxation in a fixed cell, 5 runs (12 atoms, 6×6×6 k-mesh, spin-polarised): from 13 s (1 step) to 25 s (4 steps) on 16 vCPUs (AMD EPYC), summing to 90 s.", "r²SCAN+U single point with band energies, 3 runs (12 atoms, 6×6×6 k-mesh, bands at 40 k-points, spin-polarised): 13 s each on 16 vCPUs (AMD EPYC), summing to 39 s.", "Together these used 34 vCPU-minutes."]}}